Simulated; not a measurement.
{"formula": "Ca2Ni4AlSn3", "space_group": "P-4m2", "property": "relaxed structure and formation energy", "method": {"name": "r²SCAN", "program": "dft", "known_error": "On alloys and other crystals with few anions or none in our tests, it missed measured formation enthalpies by 0.05 eV per atom and volumes by 1.5% on average. Its competing phases and elements may have used any of our builds. Put on one zero, their energies agreed within 0.13 meV per atom in nine of ten, but about one magnetic run in fifty ended in another state."}, "notes": ["A learned potential took the relaxation's first steps, and DFT finished it. No distortion of lower symmetry was looked for, except any that an order of spins or orbitals brings, so the crystal may be unstable against one.", "The values with spin–orbit coupling rest on a further run, with no atom moved. All the others leave it out.", "The hull is built from a list of measured and predicted phases of these elements, in the same method. Most of those were relaxed by a learned potential and then loosely by DFT, which in a few left the potential's cell as it was.", "In our tests the cohesive energies of 22 transition metals missed by 0.4 eV per atom on average, and a compound carries its elements' errors in proportion.", "The states at the Fermi level are averaged over about 0.1 eV.", "A label such as Ni1 counts that element's sites, in the structure's order.", "The formation energy is relative to fcc Ca, ferromagnetic fcc Ni, fcc Al and grey Sn.", "Our list of phases has no other structure of this formula, so none was compared.", "r²SCAN puts grey tin, the reference for Sn, about 0.1 eV per atom too far below white tin, the metal (against the real difference in Mehl et al., arXiv:2010.07168). So a metal's formation energy can be about 0.1 eV too high for each Sn atom, as our fit to measured intermetallics also finds, with a wide scatter. That changes its energy above the hull only where elemental Sn is a competing phase."], "structure": {"cell": {"a": 4.276, "c": 10.339}, "sites": [["Ca", "2g", 0, 0.5, 0.2481], ["Ni", "1a", 0, 0, 0], ["Ni", "1b", 0.5, 0.5, 0], ["Ni", "2g", 0, 0.5, 0.6272], ["Al", "1c", 0.5, 0.5, 0.5], ["Sn", "1d", 0, 0, 0.5], ["Sn", "2g", 0, 0.5, 0.871]], "relaxed_in": "r²SCAN", "before_relaxation": {"source": "a guess, made by putting other elements into a known structure and scaling its cell", "space_group": "P-4m2", "cell": {"a": 4.255, "c": 10.482}, "sites": [["Ca", "2g", 0, 0.5, 0.2495], ["Ni", "1a", 0, 0, 0], ["Ni", "1b", 0.5, 0.5, 0], ["Ni", "2g", 0, 0.5, 0.6354], ["Al", "1c", 0.5, 0.5, 0.5], ["Sn", "1d", 0, 0, 0.5], ["Sn", "2g", 0, 0.5, 0.869]]}}, "values": {"formation_energy_eV_per_atom": -0.408, "energy_above_hull_meV_per_atom": 108, "cohesive_energy_eV_per_atom": 4.02, "band_gap_eV": 0.0, "states_at_fermi_level_per_eV_per_atom": 0.6, "unenhanced_sommerfeld_coefficient_mJ_per_K2_per_mol_of_atoms": 1.4, "density_g_per_cm3": 6.13, "volume_Å3_per_atom": 18.9, "magnetic_order": "none", "formation_energy_with_spin_orbit_eV_per_atom": -0.408, "band_gap_with_spin_orbit_eV": 0.0, "states_at_fermi_level_with_spin_orbit_per_eV_per_atom": 0.6, "dimensions_of_bonding": 3, "is_polar": false, "nearest_neighbours_Å": {"Ni–Al": 2.51, "Ni–Sn": 2.51, "Ca–Sn": 3.26}, "neighbours": {"Ca": "6 Sn (4 at 3.26 and 2 at 3.37 Å), 8 Ni (4 at 3.29 and 4 at 3.34 Å) and 2 Al at 3.37 Å [1 more Sn at 3.90 Å]", "Ni1 and Ni2": "4 Sn at 2.52 Å, 4 Ni at 3.02 Å and 4 Ca at 3.34 Å", "Ni3": "2 Al at 2.51 Å, 3 Sn (2 at 2.51 and 1 at 2.52 Å) and 4 Ca at 3.29 Å", "Al": "4 Ni at 2.51 Å, 4 Sn at 3.02 Å and 4 Ca at 3.37 Å [distorted cuboctahedron]", "Sn1": "4 Ni at 2.51 Å, 4 Al at 3.02 Å and 4 Ca at 3.37 Å [distorted cuboctahedron]", "Sn2": "5 Ni at 2.52 Å and 4 Ca at 3.26 Å [1 more Ca at 3.90 Å]"}, "lowest_mixture_of_other_formulas": [{"formula": "CaSn", "space_group": "Cmcm", "share_of_atoms": 0.4, "formation_energy_eV_per_atom": -0.75, "structure_is_from": "the Materials Project"}, {"formula": "Ni3Al", "space_group": "Pm-3m", "share_of_atoms": 0.32, "formation_energy_eV_per_atom": -0.424, "structure_is_from": "the Materials Project"}, {"formula": "Ni6Sn5", "space_group": "C2/c", "share_of_atoms": 0.22, "formation_energy_eV_per_atom": -0.226, "structure_is_from": "our own calculations"}, {"formula": "Ni2Al", "space_group": "Pmma", "share_of_atoms": 0.06, "formation_energy_eV_per_atom": -0.515, "structure_is_by_analogy": true}], "energy_above_that_mixture_meV_per_atom": 108}, "notes_on_the_results": {"notes": ["No lower state came from starting with parallel or opposed spins."]}, "run_times": {"relaxation_and_ground_state": ["The learned potential PET-OMat, first guess at the structure, which DFT may not use (10 atoms): 10 s on 4 vCPUs (AMD EPYC).", "r²SCAN single point, 9 runs (10 atoms): from 12 s (196 k-points, light settings) to 27 s (192 k-points, spin-polarised, light settings) on 4 vCPUs (AMD EPYC), summing to 2.9 min.", "r²SCAN single point, 3 runs (20 atoms, spin-polarised, light settings): from 17 s (96 k-points) to 42 s (128 k-points) on 16 vCPUs (AMD EPYC), summing to 81 s.", "r²SCAN relaxation (10 atoms, 196 k-points, 4 steps): 29 s on 4 vCPUs (AMD EPYC).", "r²SCAN relaxation (10 atoms, 486 k-points, 4 steps): 15 s on 16 vCPUs (AMD EPYC).", "r²SCAN single point with band energies (10 atoms, 256 k-points, bands at 126 k-points): 17 s on 16 vCPUs (AMD EPYC).", "r²SCAN single point with density of states (10 atoms, 147 k-points, 1,176-point k-mesh for the density of states): 21 s on 4 vCPUs (AMD EPYC).", "r²SCAN+SOC single point with density of states (10 atoms, 147 k-points, 1,176-point k-mesh for the density of states): 46 s on 16 vCPUs (AMD EPYC).", "Together these used 58 vCPU-minutes."]}}